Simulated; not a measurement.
{"formula": "SrZnGa2Al", "space_group": "I-4m2", "property": "orbital make-up of the electronic states", "method": {"name": "r²SCAN, with Löwdin's projections of the states", "program": "our DFT code", "known_error": "In our tests on 61 crystals, our DFT code and VASP agreed within 0.05 eV on a centre and 1 point on a share nine times in ten, but another choice of orbitals often changes a share by 10 to 60% of itself, and typically moves a centre by 0.1 eV, or by 0.3 for an early metal's d and 0.7 for a metal's p."}, "notes": ["Our DFT code projects the states on free atoms' orbitals, made orthogonal by Löwdin's method, and our own script averages over energy, so counts and shares are approximate.", "A shell's centre is the mean energy of the middle 80% of its filled states, over all its element's atoms, and its marks are the means around their 10% and 90% points. Its count includes its share of the bonds, so a formally empty shell has one too.", "In our tests against measurement (in arXiv:1505.05245 and arXiv:2007.11150), r²SCAN put the d states of Zn and Cd 1.6 to 3.2 eV too high.", "Energies are from the Fermi level, and states are counted down to −17 eV. A shell may have gaps between its marks, so its centre is a mean and needn't be a level. Weight in a distant band can pull a mark far out, and the centre too.", "Densities of states are of both spins, and are converged to about 5%, except beside narrow peaks and in dips. Those at the Fermi level are averaged over about 0.1 eV, so beside a steep edge they take in its tail.", "The rest of the states lies in shells that aren't named, such as most elements' outer s, or in no orbital, as between the atoms. Most metals' empty p shells aren't projected on, so their neighbours' counts and shares take in part of that weight.", "The empty d shell of Sr is projected on for the shares, and not for the counts.", "The d shell of Sr is wide enough to take in part of the neighbours' states, so its weight at the Fermi level can be too high."], "values": {"filled_shells": {"Zn 3d": {"electrons_per_atom": 10.0, "centre_eV": -7.56, "lower_mark_eV": -7.9, "upper_mark_eV": -7.2}, "Ga 4s": {"electrons_per_atom": 1.2, "centre_eV": -6.77, "lower_mark_eV": -9.1, "upper_mark_eV": -2.7}, "Ga 4p": {"electrons_per_atom": 2.8, "centre_eV": -2.69, "lower_mark_eV": -6.6, "upper_mark_eV": -0.6}, "Al 3p": {"electrons_per_atom": 2.4, "centre_eV": -3.59, "lower_mark_eV": -8.1, "upper_mark_eV": -1.0}}, "states_at_the_fermi_level_per_eV_per_atom": 0.23, "mean_states_per_eV_per_atom_in_ranges_from_the_fermi_level": {"−1.5 to 0 eV": 0.37, "−0.3 to 0 eV": 0.24, "0 to 0.3 eV": 0.22, "0 to 1.5 eV": 0.28}, "shares_at_the_fermi_level_percent": {"Ga 4p": 46, "Sr 4d": 25, "Al 3p": 11, "Ga 4s": 3, "Zn 3d": 1, "the rest": 14}, "states_at_the_fermi_level_per_eV_per_atom_of_its_element": {"Sr 4d": 0.3, "Zn 3d": 0.01, "Ga 4s": 0.015, "Ga 4p": 0.27, "Al 3p": 0.13}}, "structure": {"cell": {"a": 4.286, "c": 11.111}, "sites": [["Sr", "2a", 0, 0, 0], ["Zn", "2c", 0, 0.5, 0.25], ["Ga", "4e", 0, 0, 0.3847], ["Al", "2d", 0, 0.5, 0.75]], "relaxed_in": "r²SCAN", "starting_structure": "a calculated one from the Alexandria database"}, "ground_state": {"method": "r²SCAN", "program": "our DFT code", "energy_above_hull_meV_per_atom": 0, "magnetic_order": "none"}, "notes_on_the_results": {"notes": ["Within 1.5 eV of the Fermi level the density of states, per eV and atom and averaged over about 0.1 eV, is highest (0.61) at the lower end of that range. Within 1.5 eV of the Fermi level it is lowest (0.15) at +0.40 eV."]}, "run_times": {"this_property": ["Our DFT code, r²SCAN single point with density of states, 2 runs (5 atoms, 9×9×9 k-mesh, 17×17×17 k-mesh for the density of states): 59 s each on 4 vCPUs (AMD EPYC).", "Of these, the runs added for the analysis of the shells (methods run: r²SCAN) used 3.9 vCPU-minutes.", "Of these, the runs added for the analysis of the Fermi level (methods run: r²SCAN) used 3.9 vCPU-minutes.", "A calculation may also rest on runs that weren't added for it."]}}